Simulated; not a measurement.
{"series": "Displacing an atom A, bonded to 6 X, in crystals AX2 of the 2H structure, with the kick's direction fixed (random direction 1, along [−0.32 1 −0.68 −0.47], 16° from pointing at a bonded neighbour)", "what_changes": "the crystal", "about": "These values are gathered from the members' own records, and the series may have further members that aren't given here. A pair of members is compared in the methods that have both. The methods disagree on it if two put it in opposite orders, each by more than any stated margin, and it's otherwise too close to tell if one is within that margin. Signs are counted likewise. A percentage is null where the mean size is within the margin. Agreement between methods doesn't show that they're right.", "quantities": [{"quantity": "the threshold displacement energy for any lasting damage, in eV", "methods_and_checks": ["Molecular dynamics in r²SCAN, in VASP, from rest, in cells of about 140 to 200 atoms. The damage may be among any of the crystal's elements, and not only the struck one. In crystals of this sort these thresholds haven't been checked against measurements. In oxides, the same method's least thresholds for O came out 60% and 72% under two measured ones."], "members": [{"member": "Mo in MoS2", "note": "The site that is emptied is one of S. This is the bulk crystal, in which the next layer stops an atom that would leave a monolayer.", "r²SCAN": 21.6}, {"member": "W in WS2", "note": "This is the bulk crystal, in which the next layer stops an atom that would leave a monolayer.", "r²SCAN": 18.0}, {"member": "W in WSe2", "note": "This is the bulk crystal, in which the next layer stops an atom that would leave a monolayer. At 29.7 eV a site of W is filled only by an atom of Se that is 0.48 bonds from it, and could also be called empty, so the threshold for a vacancy may rest on our rule for an empty site. At 39.1 eV an atom ends 0.90 bonds from its own site, close to where that site would count as empty or not, so the threshold for a vacancy may rest on our choice of that limit. The damage at 29.7 eV lies in a narrow window, since the next stronger kick that was tried, 35.7 eV, left none.", "r²SCAN": 28.4}]}, {"quantity": "the threshold displacement energy for a vacancy and an interstitial, in eV", "methods_and_checks": ["Molecular dynamics in r²SCAN, in VASP, from rest, in cells of about 140 to 200 atoms. The damage may be among any of the crystal's elements, and not only the struck one. In crystals of this sort these thresholds haven't been checked against measurements. In oxides, the same method's least thresholds for O came out 60% and 72% under two measured ones."], "members": [{"member": "Mo in MoS2", "note": "The site that is emptied is one of S. This is the bulk crystal, in which the next layer stops an atom that would leave a monolayer.", "r²SCAN": 21.6}, {"member": "W in WS2", "note": "This is the bulk crystal, in which the next layer stops an atom that would leave a monolayer.", "r²SCAN": 18.0}, {"member": "W in WSe2", "note": "The site that is emptied is one of Se. This is the bulk crystal, in which the next layer stops an atom that would leave a monolayer. At 29.7 eV a site of W is filled only by an atom of Se that is 0.48 bonds from it, and could also be called empty, so the threshold for a vacancy may rest on our rule for an empty site. At 39.1 eV an atom ends 0.90 bonds from its own site, close to where that site would count as empty or not, so the threshold for a vacancy may rest on our choice of that limit. The damage at 29.7 eV lies in a narrow window, since the next stronger kick that was tried, 35.7 eV, left none.", "r²SCAN": 37.4}]}, {"quantity": "the energy stored in the relaxed damage that the weakest damaging kick leaves, in eV", "methods_and_checks": ["Single points in VASP, without spin, on the damage that r²SCAN's molecular dynamics left, relaxed in r²SCAN. The members' damage may be of different kinds. These energies haven't been checked against measurements."], "members": [{"member": "Mo in MoS2", "note": "The site that is emptied is one of S. This is the bulk crystal, in which the next layer stops an atom that would leave a monolayer.", "r²SCAN": 6.01, "PBEsol": 5.55, "RPBE": 5.85, "HSE06": 6.06}, {"member": "W in WS2", "note": "This is the bulk crystal, in which the next layer stops an atom that would leave a monolayer.", "r²SCAN": 9.55, "PBEsol": 9.26, "RPBE": 9.41, "HSE06": 10.26}, {"member": "W in WSe2", "note": "This is the bulk crystal, in which the next layer stops an atom that would leave a monolayer. At 29.7 eV a site of W is filled only by an atom of Se that is 0.48 bonds from it, and could also be called empty, so the threshold for a vacancy may rest on our rule for an empty site. At 39.1 eV an atom ends 0.90 bonds from its own site, close to where that site would count as empty or not, so the threshold for a vacancy may rest on our choice of that limit. The damage at 29.7 eV lies in a narrow window, since the next stronger kick that was tried, 35.7 eV, left none.", "r²SCAN": 8.56, "PBEsol": 8.11, "RPBE": 8.24, "HSE06": 9.14}], "agreement": {"margin": 0.2, "all methods": {"on_each_member's_sign": {"agree": 3, "disagree": 0}, "on_each_pair's_order": {"agree": 3, "disagree": 0}}, "PBEsol against r²SCAN": {"on_each_member's_sign": {"agree": 3, "disagree": 0}, "on_each_pair's_order": {"agree": 3, "disagree": 0}, "mean_difference": -0.4, "mean_absolute_difference_as_percent_of_the_mean_size": 5.0, "mean_absolute_difference_in_changes_between_members_as_percent_of_their_mean_size": 4.8}, "RPBE against r²SCAN": {"on_each_member's_sign": {"agree": 3, "disagree": 0}, "on_each_pair's_order": {"agree": 3, "disagree": 0}, "mean_difference": -0.207, "mean_absolute_difference_as_percent_of_the_mean_size": 2.6, "mean_absolute_difference_in_changes_between_members_as_percent_of_their_mean_size": 5.1}, "HSE06 against r²SCAN": {"on_each_member's_sign": {"agree": 3, "disagree": 0}, "on_each_pair's_order": {"agree": 3, "disagree": 0}, "mean_difference": 0.447, "mean_absolute_difference_as_percent_of_the_mean_size": 5.6, "mean_absolute_difference_in_changes_between_members_as_percent_of_their_mean_size": 18.6}}}]}